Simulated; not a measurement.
{"formula": "Na3Y2PuSe6", "space_group": "C2/m", "property": "relaxed structure and formation energy", "method": {"name": "r²SCAN+rVV10", "program": "dft", "known_error": "On compounds of Pa to Cm in our tests, with or without rVV10, it missed over 50 measured formation enthalpies by 0.07 to 0.08 eV per atom and 147 volumes by 2.2% on average."}, "notes": ["A learned potential took the relaxation's first steps, and DFT finished it. No distortion of lower symmetry was looked for, except any that an order of spins or orbitals brings, so the crystal may be unstable against one.", "The values with spin–orbit coupling rest on a further run, with no atom moved and the spins started along c. All the others leave it out. With Pa to Cm we haven't tested the coupling's effect on the formation energy against measurement, and it can differ much between functionals and between programs.", "The hull is built from a list of measured and predicted phases of these elements, in the same method. Most of those were relaxed by a learned potential and then loosely by DFT, which in a few left the potential's cell as it was.", "In our tests the cohesive energies of 22 transition metals missed by 0.4 eV per atom on average, and a compound carries its elements' errors in proportion.", "In our tests the cohesive energies of Th to Cm missed by up to 1 eV per atom.", "The density takes Pu's mass number as 244.", "A label such as Na1 counts that element's sites, in the structure's order.", "The formation energy is relative to bcc Na, hcp Y (ferromagnetic in r²SCAN+rVV10, unlike the real metal; the moments lower that metal by about 40 meV per Y atom), distorted δ-Pu (not its usual form, antiferromagnetic in r²SCAN+rVV10, unlike the real metal) and trigonal Se.", "Our list of phases has no other structure of this formula, so none was compared.", "A partly filled 5f shell has several states in r²SCAN, and a calculation can end in one that is up to 0.1 eV per atom above the lowest, with another gap and another ranking of the magnetic orders.", "The moments on plutonium are the spins alone, without the orbital moment, which opposes the spin and is usually as large or larger. The real moments on plutonium, and their order, may be quite different, or they may vanish. With five 5f electrons plutonium's real moment is about 1 μB at most, and with six it is zero, so a larger spin here doesn't mean a larger real moment.", "Plutonium has no stable isotope, so this crystal is radioactive.", "With spin–orbit coupling a gap in r²SCAN+rVV10 is usually too narrow, so it needn't be nearer the real one than the gap without.", "r²SCAN+rVV10 can choose the wrong magnetic order, or give one to a crystal that really has none."], "caution": "Some of these results are doubtful; see the notes after them.", "structure": {"cell": {"a": 7.186, "b": 12.472, "c": 7.257, "beta": 109.33}, "sites": [["Na", "2a", 0, 0, 0], ["Na", "4g", 0, 0.3344, 0], ["Y", "4h", 0, 0.1668, 0.5], ["Pu", "2d", 0, 0.5, 0.5], ["Se", "4i", 0.2396, 0, 0.7344], ["Se", "8j", 0.2475, 0.3306, 0.7344]], "relaxed_in": "r²SCAN+rVV10", "before_relaxation": {"source": "a calculated one from the Alexandria database", "space_group": "C2/m", "cell": {"a": 7.242, "b": 12.542, "c": 7.384, "beta": 109.08}, "sites": [["Na", "2a", 0, 0, 0], ["Na", "4g", 0, 0.3339, 0], ["Y", "4h", 0, 0.1667, 0.5], ["Pu", "2d", 0, 0.5, 0.5], ["Se", "4i", 0.2399, 0, 0.7305], ["Se", "8j", 0.2452, 0.3316, 0.7304]]}}, "values": {"formation_energy_eV_per_atom": -1.917, "energy_above_hull_meV_per_atom": 1, "cohesive_energy_eV_per_atom": 4.58, "band_gap_eV": 0.99, "gap_is_direct": true, "least_direct_gap_eV": 0.99, "density_g_per_cm3": 5.22, "volume_Å3_per_atom": 25.57, "magnetic_order": "antiferromagnetic", "kind_of_order_is_decided_in_this_method": false, "net_moment_μB_per_formula_unit": 0.0, "formation_energy_with_spin_orbit_eV_per_atom": -1.909, "band_gap_with_spin_orbit_eV": 0.86, "dimensions_of_bonding": 3, "is_polar": false, "nearest_neighbours_Å": {"Y–Se": 2.87, "Pu–Se": 2.92, "Na–Se": 2.98}, "neighbours": {"Na1": "6 Se (2 at 2.98 and 4 at 3.03 Å) [NaSe₆ octahedron, angles 87 to 93°]", "Na2": "6 Se (2 at 2.99 and 4 at 3.02 Å) [NaSe₆ octahedron, angles 86 to 94°]", "Y": "6 Se at 2.87 Å [YSe₆ octahedron]", "Pu": "6 Se at 2.92 Å [PuSe₆ octahedron]", "Se1": "2 Y at 2.87 Å, 1 Pu at 2.92 Å and 3 Na (1 at 2.98 and 2 at 3.02 Å)", "Se2": "2 Y at 2.87 Å, 1 Pu at 2.92 Å and 3 Na (1 at 2.99, 1 at 3.02 and 1 at 3.03 Å)"}, "lowest_mixture_of_other_formulas": [{"formula": "NaYSe2", "space_group": "R-3m", "share_of_atoms": 0.667, "formation_energy_eV_per_atom": -1.995, "structure_is_from": "the Materials Project"}, {"formula": "NaPuSe2", "space_group": "R-3m", "share_of_atoms": 0.333, "formation_energy_eV_per_atom": -1.763, "structure_is_by_analogy": true}], "energy_above_that_mixture_meV_per_atom": 1}, "notes_on_the_results": {"notes": ["The lowest orders lie so close that the rougher and the final runs rank them differently, so the kind of order isn't decided.", "Through its 6 Se, each Na shares edges with 6 Na, 4 Y and 2 Pu, and corners with 4 Y and 2 Pu. Through its 6 Se, Y shares edges with 6 Na, 3 Y and 3 Pu, and corners with 6 Na. Through its 6 Se, Pu shares edges with 6 Na and 6 Y, and corners with 6 Na.", "Its gap is called direct or indirect in the zone of the magnetic cell, which is twice as large as the crystal's primitive cell and folds its bands. r²SCAN puts the filled 5f levels of plutonium too high and the empty ones too low, so the real gap may be much wider than r²SCAN's.", "Its band edges weren't searched for again with spin–orbit coupling, so its gap with that may be too wide."]}, "run_times": {"relaxation_and_ground_state": ["The learned potential PET-OMat, first guess at the structure, which DFT may not use (12 atoms): 7 s on 4 vCPUs (Intel Xeon).", "r²SCAN+rVV10 single point (12 atoms, 36 k-points, spin-polarised): 2.6 min on 4 vCPUs (Intel Xeon).", "r²SCAN+rVV10 single point, 10 runs (spin-polarised): from 37 s (12 atoms, 4×4×4 k-mesh, light settings) to 9.2 min (24 atoms, 90 k-points) on 16 vCPUs, summing to 20 min.", "r²SCAN+rVV10 relaxation, 5 runs (spin-polarised): from 3.0 min (12 atoms, 4×4×4 k-mesh, 6 steps) to 14 min (24 atoms, 24 k-points, 4 steps) on 16 vCPUs (Intel Xeon), summing to 35 min.", "r²SCAN+rVV10 single point with band energies, 3 runs (24 atoms, spin-polarised): from 5.6 min (24 k-points, bands at 15 k-points) to 24 min (90 k-points, bands at 146 k-points) on 16 vCPUs (Intel Xeon), summing to 48 min.", "r²SCAN+rVV10+SOC single point with band energies (24 atoms, 24 k-points, bands at 15 k-points): 25 min on 16 vCPUs (Intel Xeon).", "Together these used 34 vCPU-hours."]}}